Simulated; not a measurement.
{"molecule": "NiF", "what": "The cross section and rate for the ionisation of nickel monofluoride by electrons, with its polarisability, in the gas", "formula": "FNi", "about": "Each species is calculated as one molecule in vacuum, in its lowest form found. Molecules are chosen to fill series, and some have never been made.", "series": ["The ions of MF, in the gas", "The ions of NiX, in the gas", "The ions of NiFₙ, in the gas"], "method": {"structure": "The lowest form found of the neutral, a doublet, from starts that the learned potential OrbMol-v2 proposed. It was relaxed in ωB97X-D3(BJ), in PySCF.", "cross_section": "The binary-encounter-Bethe (BEB) model of Kim and Rudd (Phys. Rev. A 50, 3954), a formula with no fitted constant, on the binding and kinetic energies of Hartree–Fock orbitals from PySCF 2.15.1. Those are in def2-TZVP. The level with the largest share (96%) of the orbital that ωB97X-D3(BJ)'s ion lacks is moved to ωB97M-V's vertical ionisation energy, as is any that lies above that, and the others keep Hartree–Fock's energies, which are often too deep. The rates depend strongly on those levels, so they're rougher than the peak. It's the total over all the ions that a collision gives, but leaves out excitation followed by autoionisation. Orbitals of like energies are listed together. Atoms beyond Ne have that basis uncontracted, and SBKJC core potentials, after Huo and Kim (Chem. Phys. Lett. 319, 576). Ionisation from those cores is left out.", "on_G₀W₀'s_levels": "The same sum, on ωB97X-D3(BJ)'s orbitals in that basis, with their binding energies from PySCF's G₀W₀ (density-fitted, by analytic continuation), and with no level moved. Each estimates a band of the photoelectron spectrum, without spin–orbit coupling, though beyond about 20 eV a real band often breaks up into satellites. Levels that DFT puts deeper than 40 eV only keep DFT's energies, and are marked so. A level's make-up is Löwdin's, in the free atoms' orbitals. Each spin has levels of its own, which only roughly stand for the ion's multiplets.", "dipole_and_polarisability": "ωB97M-V without its VV10 term, in PySCF, with all electrons in x2c-TZVPPall and diffuse functions. The polarisability is the electronic part alone, from the dipole in small static fields."}, "checks_against_measurements": ["On 1 measured peak cross section of a transition metal's compound, BEB on Hartree–Fock's levels is off by 0.30 Å² (2.0%), but that is too few to judge. BEB on G₀W₀'s levels is off by 9.7%.", "The rates, and the cross sections away from the peak, aren't checked.", "On 23 measured first photoelectron bands of transition metals' compounds (mostly closed shells), G₀W₀ is off by a mean of 0.25 eV (2.6%) and at most 0.7 eV, which passes the limit of 5% that was set beforehand. Their deeper levels aren't checked.", "On 16 measured polarisabilities (of hydrides, halides, three metallocenes and OsO4), ωB97M-V is off by a mean of 0.31 Å³ (3.6%), which passes the limit of 6% that was set beforehand, as do its trends. It had no case like this one, so this counts as unchecked."], "doubts": ["Some of these results are doubtful; see the notes after them."], "vertical_ionisation_energy_eV": {"ωB97M-V": 9.35, "PBE0-D3(BJ)": 9.24, "r²SCAN-D4": 9.27, "B2GP-PLYP-D3(BJ)": 9.74, "CCSD(T)": 9.4}, "Hartree–Fock_orbitals_[binding_eV,kinetic_eV,electrons]": [[11.3, 220.8, 2], [11.7, 180.7, 2, "moved to the ionisation energy"], [12.2, 155.3, 2], [12.3, 135.7, 1], [12.7, 225.7, 2], [14.0, 80.8, 1], [14.2, 127.5, 2], [14.5, 157.7, 2], [16.0, 173.2, 1], [37.8, 105.4, 2], [81.7, 124.3, 1], [83.6, 124.7, 2], [85.6, 124.9, 2], [88.0, 126.3, 1], [129.0, 65.7, 1], [131.8, 66.0, 1], [710.8, 1013.4, 2]], "BEB_cross_section_Å²": {"10 eV": 0.0257, "12 eV": 0.127, "15 eV": 0.518, "20 eV": 1.39, "30 eV": 2.65, "50 eV": 3.96, "70 eV": 4.54, "100 eV": 4.87, "200 eV": 4.7, "500 eV": 3.38, "1000 eV": 2.25}, "its_peak": {"eV": 126, "Å²": 4.93}, "BEB_rate_coefficient_for_Maxwellian_electrons_m³_per_s": {"kT = 2 eV": {"value": 8.7e-17, "with_the_methods'_highest_and_lowest_ionisation_energies": [7.6e-17, 9e-17]}, "kT = 3 eV": {"value": 7.3e-16, "with_the_methods'_highest_and_lowest_ionisation_energies": [6.8e-16, 7.5e-16]}, "kT = 5 eV": {"value": 5e-15, "with_the_methods'_highest_and_lowest_ionisation_energies": [4.8e-15, 5e-15]}, "kT = 10 eV": {"value": 2.7e-14, "with_the_methods'_highest_and_lowest_ionisation_energies": [2.7e-14, 2.7e-14]}}, "on_G₀W₀'s_levels": {"G₀W₀_levels_[binding_eV,kinetic_eV,electrons,make-up]": [[8.9, 222.2, 2, "97% Ni 3d"], [9.4, 207.2, 2, "78% Ni 3d"], [9.8, 211.8, 4, "84% Ni 3d"], [10.3, 169.1, 1, "56% Ni 3d, 31% F 2p"], [12.4, 103.6, 2, "78% F 2p, 21% Ni 3d"], [12.5, 117.1, 2, "68% F 2p, 30% Ni 3d"], [13.0, 89.0, 1, "87% F 2p"], [13.4, 131.1, 1, "62% F 2p, 35% Ni 3d"], [33.0, 106.9, 2, "96% F 2s"], [72.2, 124.6, 5, "100% Ni 3p", "DFT's"], [74.5, 125.6, 1, "100% Ni 3p", "DFT's"], [113.4, 65.7, 2, "100% Ni 3s", "DFT's"], [670.2, 1012.9, 2, "100% F 1s", "DFT's"]], "BEB_cross_section_Å²": {"10 eV": 0.0735, "12 eV": 0.387, "15 eV": 1.08, "20 eV": 2.17, "30 eV": 3.65, "50 eV": 5.12, "70 eV": 5.74, "100 eV": 6.08, "200 eV": 5.76, "500 eV": 4.08, "1000 eV": 2.7}, "its_peak": {"eV": 118, "Å²": 6.11}, "BEB_rate_coefficient_for_Maxwellian_electrons_m³_per_s": {"kT = 2 eV": 2e-16, "kT = 3 eV": 1.4e-15, "kT = 5 eV": 8.2e-15, "kT = 10 eV": 3.9e-14}, "agreement": "Its first level, at 8.85 eV, is 5% below ωB97M-V's vertical ionisation energy without its spin–orbit shift. Its peak is 24% above that on Hartree–Fock's levels, and its rate at kT = 3 eV is 93% above theirs."}, "in_ωB97M-V": {"dipole_moment_D": 5.29, "mean_polarisability_Å³": "It has no value, since the dipole didn't change linearly with the field."}, "atoms_in_ωB97X-D3(BJ)_Å": "Ni 0.000 0.000 0.000; F 0.349 0.712 1.592", "notes_on_the_results": {"doubts": ["In r²SCAN-D4, NiF slid away from the electronic state that it started in."]}, "run_times": ["ωB97X-D3(BJ) relaxations of a neutral species, with its vibrations, and its single points in four functionals and with spin–orbit coupling, and its ions at that structure, its Hartree–Fock orbitals and its dipole in small fields, in PySCF (2 atoms): 237 s on 4 vCPUs (Intel Xeon).", "ωB97X-D3(BJ) single points of a neutral and its cation, with the neutral's Hartree–Fock orbitals and G0W0 levels, in PySCF (2 atoms): 20 s on 4 vCPUs (AMD EPYC)."]}